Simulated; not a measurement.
{"formula": "EuF3", "space_group": "Pnma", "property": "relaxed structure and ground state", "method": {"name": "vdW-DF3-opt2", "program": "VASP 6.6.1", "in_general": "The crystal is relaxed with density functional theory in VASP, a plane-wave PAW code, using vdW-DF3-opt2, a nonlocal van der Waals functional, with spin. DFT starts from a learned potential's guess (PET-MAD or PET-OMat) where that lies near the starting structure, and from the starting structure too where the guess goes far. A few collinear magnetic orders are tried wherever a moment survives, and the relaxation keeps the starting symmetry unless such an order lowers it. All this is at 0 K, for perfectly ordered crystals, without zero-point energy, spin–orbit coupling or a Hubbard U. VASP gives the energies, forces and stresses, and our own optimiser moves the atoms and the cell, with the stress corrected for the finite cutoff.", "caveats": ["The ground state's runs didn't search the filling of the open d or f shell, so a state of lower energy, perhaps with a gap, may have been missed."]}, "caution": "Some of these results are doubtful; see the notes after them.", "values": {"volume_Å3_per_atom": 12.78, "density_g_per_cm3": 6.79, "formation_energy_eV_per_atom": -3.817, "band_gap_eV": 0.0, "magnetic_order": "ferromagnetic", "net_spin_moment_μB_per_formula_unit": 6.0, "largest_atomic_spin_moment_μB": 5.94}, "structure": {"cell": {"a": 6.647, "b": 7.035, "c": 4.373}, "sites": [["Eu", "4c", 0.1341, 0.25, 0.0608], ["F", "4c", 0.4826, 0.25, 0.9265], ["F", "8d", 0.1654, 0.5658, 0.8967]], "relaxed_in": "vdW-DF3-opt2", "starting_structure": "a measured one from the Crystallography Open Database", "before_relaxation": {"space_group": "Pnma", "cell": {"a": 6.616, "b": 7.013, "c": 4.392}, "sites": [["Eu", "4c", 0.135, 0.25, 0.063], ["F", "4c", 0.478, 0.25, 0.924], ["F", "8d", 0.171, 0.565, 0.893]]}}, "measured": ["Measured at an unlisted temperature: a = 6.616 Å, b = 7.013 Å and c = 4.392 Å (Journal of Alloys and Compounds 347, 1, 2002; COD 1532444). The relaxed volume is 0.3% larger. In the measured cell, the relaxed fractional coordinates put every atom within 0.05 Å of its measured place."], "notes_on_the_results": {"notes": ["Relaxed EuF₃: space group Pnma, 16 atoms in the primitive cell, 12.78 Å³ per atom, 6.79 g/cm³", "Neighbours: Eu has 9 F at 2.34 to 2.46 Å. F1 has 3 Eu (1 at 2.36, 1 at 2.39 and 1 at 2.46 Å). F2 has 3 Eu (1 at 2.34, 1 at 2.37 and 1 at 2.38 Å). The shortest Eu–Eu distance is 3.71 Å.", "Formation energy: −3.817 eV per atom, from bcc Eu (space group Im-3m, antiferromagnetic in vdW-DF3-opt2) and F₂ molecules.", "A moment of about 6 μB marks Eu as trivalent, or nearly so. The real trivalent ion has no moment in its ground state, since its orbital moment, which is left out here, cancels its spin. Functionals also tend to put its one empty majority-spin 4f level too low, which can make a gap far too narrow.", "Magnetism: ferromagnetic, with a net moment of 6.00 μB per formula unit (μ₀M = 1.368 T). The moments within atomic spheres, whose radii are about 0.4 of each atom's shortest bond and so grow with it, are Eu 5.94, F2 −0.03 μB.", "This is the lowest state found from 13 collinear starts. On the structure relaxed from parallel spins, rougher runs with fewer k-points give the states these energies in meV per Eu, by the share of Eu–Eu pairs that are opposed: parallel, 0; half at 3.71 Å, 1/4 at 3.98 Å, none at 4.37 Å and 1/4 at 4.42 Å, +17.0; all at 3.71 Å, all at 3.98 Å, none at 4.37 Å and none at 4.42 Å, +17.4; none at 3.71 Å, half at 3.98 Å, none at 4.37 Å and half at 4.42 Å, +20. With each relaxed and with the full k-points, the best other state lies 17.3 meV per Eu higher. The list leaves out further states, from +25 up.", "Band gap (vdW-DF3-opt2): none, as the valence and conduction bands overlap, by at least 0.06 eV. The density of states at the Fermi level, averaged over about 0.1 eV, is 2.46 per eV per atom. Its spin polarisation is 100%, in favour of the majority spin. It is a half-metal: the minority spin has a gap of 5.18 eV, with the Fermi level 1.17 eV above the gap's lower edge. But vdW-DF3-opt2 puts europium's filled 4f states too high, which often closes a gap, and makes what is said of the two spins unreliable. The electrons here nearly fill whole bands, so the real crystal may well be a semiconductor."], "on_the_method": {"caveats": ["A moment of about 6 μB marks Eu as trivalent, or nearly so. The real trivalent ion has no moment in its ground state, since its orbital moment, which is left out here, cancels its spin. Functionals also tend to put its one empty majority-spin 4f level too low, which can make a gap far too narrow.", "The density of states at the Fermi level, averaged over about 0.1 eV, is 2.46 per eV per atom. Its spin polarisation is 100%, in favour of the majority spin. It is a half-metal: the minority spin has a gap of 5.18 eV, with the Fermi level 1.17 eV above the gap's lower edge. But vdW-DF3-opt2 puts europium's filled 4f states too high, which often closes a gap, and makes what is said of the two spins unreliable."]}}, "run_times": {"this_calculation": ["VASP, vdW-DF3-opt2 single point, 18 runs (spin-polarised): from 1.9 min (16 atoms, 24 k-points, light settings) to 7.8 h (64 atoms, 20 k-points, light settings) on 32 vCPUs, summing to 15 h.", "The learned potential PET-OMat, finite-difference Hessian to precondition DFT's relaxation, 3 runs (16 atoms): 9 to 12 s each on 4 vCPUs, summing to 32 s.", "VASP, vdW-DF3-opt2 relaxation, 3 runs (16 atoms, spin-polarised): from 11 min (90 k-points, 3 steps) to 16 min (90 k-points, 6 steps) on 32 vCPUs, summing to 41 min.", "VASP, vdW-DF3-opt2 single point with band energies (16 atoms, 224 k-points, bands at 148 k-points, spin-polarised): 11 min on 32 vCPUs (Intel Xeon).", "Together these used 520 vCPU-hours."]}}